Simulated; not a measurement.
{"formula": "C13H13NO3", "space_group": "P-1", "property": "Bader charges", "method": {"name": "r²SCAN+rVV10, with Bader's analysis of the density", "program": "our DFT code", "known_error": "In our tests on over 100 crystals, our DFT code's and VASP's mean charges of an element differed by 0.01 e in the median, and by about 0.3 e at most, in perchlorates, where our DFT code's match a calculation with all the electrons."}, "notes": ["Sites are numbered by element in the order of the structure's list, and are given only where an element's atoms differ by 0.05 e or more.", "A Bader charge is not an oxidation state: in a salt it's usually smaller, and in an alloy it also counts how the atoms share the space.", "Our own script averages the atoms' charges, and gives any maximum of the density on a bond between two like atoms of a non-metal or metalloid to those atoms.", "The remaining notes are on the crystal's structure and ground state.", "In a crystal of molecules, the gap in r²SCAN+rVV10 was typically 35 to 45% narrower than by G₀W₀ in our tests."], "structure": {"cell": {"a": 7.28, "b": 8.218, "c": 9.97, "alpha": 96.31, "beta": 98.42, "gamma": 114.54}, "sites": [["C", "2i", 0.0225, 0.2546, 0.2641], ["C", "2i", 0.0771, 0.4416, 0.3401], ["C", "2i", 0.1506, 0.875, 0.5501], ["C", "2i", 0.1656, 0.1646, 0.8578], ["C", "2i", 0.1764, 0.0779, 0.7336], ["C", "2i", 0.2653, 0.0436, 0.5245], ["C", "2i", 0.2628, 0.3539, 0.8859], ["C", "2i", 0.2838, 0.1759, 0.6398], ["C", "2i", 0.3033, 0.7887, 0.0879], ["C", "2i", 0.3506, 0.0845, 0.4022], ["C", "2i", 0.3671, 0.4534, 0.7932], ["C", "2i", 0.366, 0.9698, 0.179], ["C", "2i", 0.3791, 0.366, 0.6698], ["H", "2i", 0.0635, 0.5459, 0.6472], ["H", "2i", 0.0844, 0.0899, 0.9297], ["H", "2i", 0.1037, 0.7438, 0.4871], ["H", "2i", 0.1754, 0.4698, 0.4421], ["H", "2i", 0.1602, 0.5403, 0.2805], ["H", "2i", 0.1359, 0.7085, 0.0642], ["H", "2i", 0.2574, 0.4237, 0.9829], ["H", "2i", 0.2954, 0.0503, 0.1326], ["H", "2i", 0.353, 0.8114, -0.0094], ["H", "2i", 0.3769, 0.7121, 0.1364], ["H", "2i", 0.4432, 0.601, 0.8177], ["H", "2i", 0.4616, 0.4435, 0.5993], ["H", "2i", 0.4667, 0.9484, 0.7958], ["O", "2i", 0.0705, 0.2251, 0.1558], ["O", "2i", 0.297, 0.9351, 0.3067], ["O", "2i", 0.4578, 0.2384, 0.3873], ["N", "2i", 0.0944, 0.8911, 0.6759]], "relaxed_in": "r²SCAN+rVV10", "starting_structure": "a measured one from the Crystallography Open Database"}, "values": {"mean_charges_e": {"C": 0.31, "H": 0.06, "O": -1.19, "N": -1.34}, "charges_of_unlike_sites_e": {"C1": 1.47, "C2": -0.06, "C3": 0.37, "C4": 0.02, "C5": 0.31, "C6": 0.04, "C7": -0.04, "C8": -0.02, "C9": -0.01, "C10": 1.63, "C11": -0.04, "C12": 0.44, "C13": -0.03, "H1": 0.06, "H2": 0.11, "H3": 0.13, "H4": 0.07, "H5": 0.08, "H6": 0.04, "H7": 0.07, "H8": 0.06, "H9": 0.01, "H10": 0.03, "H11": 0.07, "H12": 0.09, "H13": 0.03, "O1": -1.2, "O2": -1.14, "O3": -1.23}, "mean_basin_volumes_Å3": {"C": 9.3, "H": 6.3, "O": 16.3, "N": 11.2}}, "ground_state": {"method": "r²SCAN+rVV10", "program": "our DFT code", "energy_above_hull_meV_per_atom": 172, "magnetic_order": "none"}, "notes_on_the_results": {"notes": ["The remaining notes are on the crystal's structure and ground state.", "Its volume ends 9% smaller than in the measured structure from which it began. The calculation leaves out thermal and zero-point expansion."]}, "run_times": {"this_property": ["Our DFT code, r²SCAN+rVV10 single point with Bader charges (60 atoms, 80 k-points): 20 s on 16 vCPUs (AMD EPYC)."]}}